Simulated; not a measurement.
{"formula": "ScZrAl", "space_group": "P4/nmm", "property": "plasma frequency and Fermi velocity", "method": {"name": "r²SCAN", "program": "The DFT code and BoltzTraP2 26.3.1", "known_error": "In our tests on 28 metals, its plasma frequencies missed the measured ones by 13% in the median and were mostly too high, most of all in the magnets Fe and FeSn, at 1.7 and 2.6 times the measured."}, "notes": ["BoltzTraP2 interpolated the bands from 396 irreducible k-points. The sums over the Fermi surface are at 300 K, without spin–orbit coupling. The plasma frequency is Drude's, unscreened. All electrons are taken to have one mean free path λ, which isn't calculated. Correlations that make electrons heavier are left out.", "These are the figures of the magnetic order that is given, and can change much with that order."], "caution": "The crystal's structure or ground state is in some doubt; see the notes after the results.", "values": {"plasma_frequency_eV": 3.15, "rms_fermi_velocity_1e5_m_per_s": 3.54, "resistivity_times_mean_free_path_1e-16_ohm_m2": 18.9, "lowest_plasma_frequency_eV": 1.76, "highest_plasma_frequency_eV": 3.65, "resistivity_times_mean_free_path_along_best_axis_1e-16_ohm_m2": 14.1, "resistivity_times_mean_free_path_along_worst_axis_1e-16_ohm_m2": 59.3, "spin_polarisation_of_current_percent": -5}, "structure": {"origin_choice": 2, "cell": {"a": 3.119, "c": 12.948}, "sites": [["Sc", "2c", 0.25, 0.25, 0.0977], ["Zr", "2c", 0.25, 0.25, 0.4087], ["Al", "2c", 0.25, 0.25, 0.748]], "relaxed_in": "r²SCAN", "starting_structure": "a calculated one from the Alexandria database"}, "ground_state": {"method": "r²SCAN", "program": "dft", "energy_above_hull_meV_per_atom": 82, "magnetic_order": "ferromagnetic", "kind_of_order_is_decided_in_this_method": false}, "notes_on_the_results": {"notes": ["The plasma frequency is 3.65 eV in the ab plane and 1.76 along c, with a root mean square of 3.15.", "The resistivity times λ is 14.1 × 10⁻¹⁶ Ω m² in the ab plane and 59.3 along c, with a harmonic mean of 18.9.", "The mean plasma frequency is 2.17 eV for the majority spin and 2.28 eV for the minority spin, which add in squares. In these sums the two spins have 0.33 and 0.31 states per eV and atom, with root-mean-square velocities of 3.38 and 3.70 × 10⁵ m/s. With one relaxation time, the current's spin polarisation is 5%, in favour of the minority spin.", "The remaining notes are on the crystal's structure and ground state.", "The magnetic order is undecided, since the lowest states are too close to rank with confidence. DFT often gives a metal weak moments that the real one lacks, so this one's may not be real."]}, "run_times": {"this_property": ["r²SCAN single point with band energies, 5 runs (6 atoms, 676 k-points, spin-polarised): from 8 s (bands at 77 k-points) to 22 s (bands at 396 k-points) on 16 vCPUs (Intel Xeon), summing to 84 s.", "BoltzTraP2, band interpolation and Boltzmann transport, 3 runs (6 atoms): from 4 s (10 bands, 77 irreducible k-points) to 6 s (11 bands, 396 irreducible k-points) on 4 vCPUs (AMD EPYC), summing to 15 s.", "Together these used 23 vCPU-minutes."]}}